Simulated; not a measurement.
{"formula": "Cs2Rb5Au3O2", "space_group": "I4/mmm", "property": "electric field gradients and quadrupole couplings", "method": {"name": "r²SCAN", "program": "dft", "known_error": "These runs use's own PAW data, which differ from the ground state's."}, "notes": ["The gradients are for atoms at rest. Vzz is the tensor's principal value of largest size. A coupling is the size of eQVzz/h, for the isotope's tabulated quadrupole moment Q (Stone, IAEA, INDC(NDS)-0833, 2021). A site's number counts its element's sites in the structure's order.", "Spin–orbit coupling is left out, which can move the gradients at and beside Au. In our tests it moved some heavy elements' by next to nothing, and Bi's in Bi₂Se₃ by over half.", "The remaining notes are on the crystal's structure and ground state.", "In an intermetallic compound, boride, carbide or silicide of a transition metal, the gap in r²SCAN can be too wide as well as too narrow."], "values": {"sites": {"Cs": {"Vzz_1e21_V_per_m2": -14.0, "asymmetry": 0.0, "isotope": "133Cs", "quadrupole_coupling_size_MHz": 1.16, "highest_NQR_line_MHz": 0.25}, "Rb1": {"Vzz_1e21_V_per_m2": -18.2, "asymmetry": 0.0, "isotope": "87Rb", "quadrupole_coupling_size_MHz": 58.6, "highest_NQR_line_MHz": 29.3}, "Rb2": {"Vzz_1e21_V_per_m2": -17.5, "asymmetry": 0.14, "isotope": "87Rb", "quadrupole_coupling_size_MHz": 56.5, "highest_NQR_line_MHz": 28.3}, "Au1": {"Vzz_1e21_V_per_m2": -1.5, "asymmetry": 0.0, "Vzz_axis": "along c", "isotope": "197Au", "quadrupole_coupling_size_MHz": 19.9, "highest_NQR_line_MHz": 9.93}, "Au2": {"Vzz_1e21_V_per_m2": -2.23, "asymmetry": 0.0, "Vzz_axis": "along c (towards a neighbouring Cs)", "isotope": "197Au", "quadrupole_coupling_size_MHz": 29.4, "highest_NQR_line_MHz": 14.7}, "O": {"Vzz_1e21_V_per_m2": -0.022, "asymmetry": 0.0, "isotope": "17O", "quadrupole_coupling_size_MHz": 0.014, "highest_NQR_line_MHz": 0.004}}}, "structure": {"cell": {"a": 5.532, "c": 28.686}, "sites": [["Cs", "4e", 0, 0, 0.1918], ["Rb", "2a", 0, 0, 0], ["Rb", "8g", 0, 0.5, 0.094], ["Au", "2b", 0, 0, 0.5], ["Au", "4e", 0, 0, 0.3235], ["O", "4e", 0, 0, 0.0972]], "relaxed_in": "r²SCAN", "starting_structure": "a calculated one from the Alexandria database"}, "ground_state": {"method": "r²SCAN", "program": "dft", "energy_above_hull_meV_per_atom": 12, "magnetic_order": "none"}, "notes_on_the_results": {"notes": ["By Löwdin's projections in the DFT code, Au1's d orbitals hold 9.96 electrons, and dxy + dx²−y² − (dxz + dyz)/2 − dz² is 0.00, with z along the axis of Vzz; Au2's d orbitals hold 9.90 electrons, and dxy + dx²−y² − (dxz + dyz)/2 − dz² is −0.01, with z along the axis of Vzz. These counts move charge from anions to cations, so they compare only between sites with like neighbours, and to about 0.03 electron. A positive imbalance makes Vzz more positive, but uneven p orbitals, which aren't counted, often outweigh it.", "The gradient at Au1 and Au2 is less sure than the known error says. Those of linear gold(I) were 11 to 38% too small, and those of square-planar gold(III) up to 1.9 mm/s off, most of all where the measured one is near zero."]}, "run_times": {"this_property": ["r²SCAN single point with electric field gradients (12 atoms, 100 k-points): 22 s on 4 vCPUs (Intel Xeon).", "r²SCAN single point (12 atoms, 100 k-points): 23 s on 4 vCPUs (Intel Xeon).", "Together these used 3.0 vCPU-minutes."]}}